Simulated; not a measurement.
{"formula": "Ti5FeIr4", "space_group": "P4/mmm", "property": "magnetic ground state among collinear orders", "method": {"name": "r²SCAN", "program": "dft", "known_error": "On metals of V to Ni other than oxides and halides in our tests, it told rightly whether a magnet has a net moment or is an antiferromagnet in 82 of 96, made strong magnets' net moments 14% too large on average, and gave moments to 13 of 22 that have no magnetic order. Its competing phases and elements may have used any of our builds. Put on one zero, their energies agreed within 0.13 meV per atom in nine of ten, but about one magnetic run in fifty ended in another state."}, "notes": ["The moments are spins alone, and a site's is that within a sphere whose radius is about 0.4 of its atom's shortest bond.", "A label such as Ti1 counts that element's sites, in the structure's order.", "The values with spin–orbit coupling rest on a further run, with no atom moved and the spins started along c. All the others leave it out.", "The polarisation is averaged over about 0.1 eV.", "Moments that are too large can reverse the polarisation's sign, as they do in iron.", "r²SCAN puts the magnetic metals Cr, Fe and Co too low in energy beside many of their compounds, so one that has been made can seem unstable, most of all where that element is among its competing phases.", "In our tests r²SCAN made most magnetic metals' net moments too large, a few by over half. A weak moment can be several times too large, and even a large one may not be real."], "caution": "Some of these results are doubtful; see the notes after them.", "structure": {"cell": {"a": 2.961, "c": 16.594}, "sites": [["Ti", "1a", 0, 0, 0], ["Ti", "2g", 0, 0, 0.2072], ["Ti", "2g", 0, 0, 0.4109], ["Fe", "1d", 0.5, 0.5, 0.5], ["Ir", "2h", 0.5, 0.5, 0.1062], ["Ir", "2h", 0.5, 0.5, 0.3094]], "relaxed_in": "r²SCAN", "starting_structure": "a calculated one from the Alexandria database"}, "values": {"magnetic_order": "ferromagnetic", "kind_of_order_is_decided_in_this_method": true, "net_moment_μB_per_formula_unit": 0.61, "magnetisation_T": 0.049, "site_moments_μB": {"Ti1": 0.05, "Ti3": -0.41, "Fe": 1.71, "Ir1": -0.06, "Ir2": 0.08}, "spin_polarisation_at_fermi_level_percent": 28, "with_spin_orbit": {"sizes_of_spin_moments_μB": {"Ti": {"from": 0.01, "to": 0.4}, "Fe": 1.71}, "net_spin_moment_μB_per_formula_unit": 0.71}, "without_it_on_the_same_k_points": {"sizes_of_spin_moments_μB": {"Ti": {"from": 0.0, "to": 0.4}, "Fe": 1.71}, "net_spin_moment_μB_per_formula_unit": 0.68}, "list_of_orders": [{"order": "parallel spins", "energy_meV_per_magnetic_atom": 0}, {"order": "spins opposed in none of the Fe–Fe pairs at 2.96 Å and half at 16.63 Å", "energy_meV_per_magnetic_atom": 7.0}, {"order": "spins opposed in none of the Fe–Fe pairs at 2.96 Å and all at 16.63 Å", "energy_meV_per_magnetic_atom": 22}, {"order": "spins opposed in half of the Fe–Fe pairs at 2.96 Å and none at 16.63 Å (1.4 μB on Fe)", "energy_meV_per_magnetic_atom": 81}, {"order": "spins opposed in all of the Fe–Fe pairs at 2.96 Å and none at 16.63 Å (1.2 μB on Fe)", "energy_meV_per_magnetic_atom": 118}]}, "ground_state": {"method": "r²SCAN", "program": "dft", "energy_above_hull_meV_per_atom": 38}, "notes_on_the_results": {"notes": ["By their coarse meshes of k-points, the list's energies can be several meV off.", "The opposed moments on Ti are too small to count in the order's name, and over 0.5 μB they would make it ferrimagnetic.", "This is the lowest state found from 19 collinear starts. The list's distances and energies, per Fe, are from rougher runs with fewer k-points, on the structure relaxed from parallel spins. With the two compared states relaxed and with the full k-points, the best other state lies 7.4 meV per Fe higher. The list leaves out further states, from +89 up."]}}